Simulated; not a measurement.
{"formula": "MgZnSe2", "space_group": "P3m1", "property": "Seebeck coefficient against doping and temperature", "of": {"carriers": "holes"}, "method": {"name": "Boltzmann equation at a constant relaxation time, on r²SCAN's bands with spin–orbit coupling and without rVV10", "program": "The DFT code and BoltzTraP2 26.3.1", "known_error": "In our only tests with gaps over 1 eV in r²SCAN, on three oxides and TiCoSb, whose gaps reach 2.2 eV, it fell short of all 14 measured coefficients, typically by a third."}, "notes": ["BoltzTraP2 interpolated the bands from 116 k-points that symmetry leaves distinct, and misses further points near the edges by about 1 meV.", "Each mass is that of one parabolic band with as many holes and the same conductivity or Seebeck coefficient.", "The values without an axis are for grains of all orientations side by side.", "While one sign of carrier conducts, the coefficient depends on how the relaxation time changes with energy, and not on its length. The second set of values has scattering in proportion to the density of states, which in doped crystals missed measurements by more, nearly always falling short, and sometimes had the wrong sign.", "Doping only moves the Fermi level in the static crystal's bands, which is crude at 10²¹ per cm³. Phonon drag and polarons are left out, and whether the crystal can be so doped or so heated isn't calculated.", "The remaining notes are on the crystal's structure and ground state.", "The gap in r²SCAN+rVV10 is typically 20 to 30% too narrow, by our tests."], "caution": "Some of these results are doubtful; see the notes after them.", "values": {"net_doping_per_cm3": [1e+18, 1e+19, 1e+20, 1e+21], "seebeck_coefficient_microvolt_per_K": {"300 K": [515, 323, 163, 49], "600 K": [636, 439, 250, 97], "900 K": [700, 503, 308, 140]}, "seebeck_coefficient_with_scattering_by_density_of_states_microvolt_per_K": {"300 K": [407, 219, 92, 22], "600 K": [544, 348, 173, 49], "900 K": [616, 419, 230, 79]}, "seebeck_coefficient_by_axis_microvolt_per_K": {"a": {"300 K": [505, 314, 158, 50], "600 K": [633, 436, 249, 98], "900 K": [700, 502, 308, 140]}, "c": {"300 K": [562, 366, 180, 44], "600 K": [649, 451, 255, 94], "900 K": [704, 506, 310, 140]}}, "conductivity_over_relaxation_time_1e18_per_ohm_m_s": {"300 K": [0.027, 0.26, 2.4, 20], "600 K": [0.023, 0.23, 2.2, 19], "900 K": [0.021, 0.21, 2.1, 19]}, "conductivity_over_relaxation_time_by_axis_1e18_per_ohm_m_s": {"a": {"300 K": [0.034, 0.32, 2.8, 24], "600 K": [0.027, 0.27, 2.6, 23], "900 K": [0.024, 0.24, 2.4, 22]}, "c": {"300 K": [0.014, 0.14, 1.6, 14], "600 K": [0.015, 0.15, 1.5, 13], "900 K": [0.014, 0.14, 1.4, 12]}}, "fermi_level_below_the_valence_band_top_eV": {"300 K": [-0.08, -0.02, 0.06, 0.23], "600 K": [-0.24, -0.12, 0.01, 0.21], "900 K": [-0.42, -0.24, -0.05, 0.19]}, "conductivity_mass_in_electron_masses": {"300 K": [1.0, 1.1, 1.2, 1.4], "600 K": [1.2, 1.2, 1.3, 1.5], "900 K": [1.3, 1.3, 1.4, 1.5]}, "seebeck_mass_in_electron_masses": {"300 K": [1.2, 1.2, 1.5, 1.6], "600 K": [1.5, 1.5, 1.6, 1.7], "900 K": [1.7, 1.7, 1.7, 1.9]}, "highest_power_factor_over_relaxation_time_1e10_W_per_m_K2_s": {"300 K": 6.9, "600 K": 19, "900 K": 36}, "doping_at_that_power_factor_per_cm3": {"300 K": 2e+20, "600 K": 5e+20, "900 K": 1e+21}, "seebeck_coefficient_at_that_power_factor_microvolt_per_K": {"300 K": 116, "600 K": 136, "900 K": 140}, "gap_of_these_bands_eV": 2.16}, "structure": {"cell": {"a": 4.086, "c": 6.706}, "sites": [["Mg", "1a", 0, 0, 0], ["Zn", "1b", "1/3", "2/3", 0.4989], ["Se", "1a", 0, 0, 0.6157], ["Se", "1b", "1/3", "2/3", 0.1341]], "relaxed_in": "r²SCAN+rVV10", "starting_structure": "a calculated one from the Open Quantum Materials Database"}, "ground_state": {"method": "r²SCAN+rVV10", "program": "dft", "energy_above_hull_meV_per_atom": 33, "magnetic_order": "none"}, "notes_on_the_results": {"notes": ["The bands have a gap of 2.16 eV, against a gap of 2.28 eV without spin–orbit coupling.", "Within 0.3 eV of their top, the valence bands have maxima at Γ (one valley) and at Γ (one valley, 0.05 eV lower).", "The highest power factor is sought among the dopings of 10¹⁷ to 10²¹ per cm³ that give the coefficient the carriers' own sign, and leave the Fermi level within 0.5 eV of the gap. At 900 K it is still rising at one of those limits.", "The remaining notes are on the crystal's structure and ground state.", "Another structure of this formula, one from Alexandria in space group Pna2_1, lies 9 meV per atom below the crystal."]}, "run_times": {"this_property": ["r²SCAN single point, 2 runs (4 atoms): 5 s (450 k-points) and 6 s (144 k-points) on 4 vCPUs (AMD EPYC).", "r²SCAN single point with band energies, 2 runs (4 atoms, 144 k-points): 4 s (bands at 4 k-points) and 6 s (bands at 82 k-points) on 4 vCPUs (AMD EPYC).", "r²SCAN+SOC single point with band energies, 4 runs (4 atoms, 144 k-points): from 10 s (bands at 12 k-points) to 17 s (bands at 54 k-points) on 4 vCPUs (AMD EPYC), summing to 56 s.", "BoltzTraP2, band interpolation and Boltzmann transport (4 atoms, 12 bands, 116 irreducible k-points): 18 s on 4 vCPUs (AMD EPYC).", "BoltzTraP2, band interpolation and search for valleys (4 atoms, 12 bands, 116 irreducible k-points): 16 s on 4 vCPUs (AMD EPYC).", "Together these used 7.4 vCPU-minutes."]}}